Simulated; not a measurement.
{"formula": "LuY3O6", "space_group": "C2", "property": "refractive index and optical absorption", "method": {"name": "r²SCAN by independent particles, moved to HSE06's gap, without excitons, local fields, phonons or spin–orbit coupling", "program": "dft", "known_error": "In our tests on 54 crystals with direct gaps over 1.2 eV, it missed the refractive index measured below the gap by 3% on average, while Abbe numbers were about a quarter too high, and absorption near the edge was often only half the measured."}, "notes": ["r²SCAN puts lutetium's filled 4f level too high, so it may form the valence top here or mix into it, where a real crystal's doesn't.", "The remaining notes are on the crystal's structure and ground state.", "The gap in r²SCAN is typically 20 to 30% too narrow, by our tests."], "values": {"refractive_index_at_long_wavelengths": 1.9, "electronic_permittivity": 3.59, "refractive_index_at_589_nm": 1.92, "birefringence_at_long_wavelengths": 0.001, "birefringence_at_589_nm": 0.002, "abbe_number": 46, "onset_of_direct_absorption_at_1_per_μm_eV": 5.68, "onset_above_band_gap_eV": 0.08, "onset_of_direct_absorption_at_10_per_μm_eV": 6.49, "direct_absorption_at_589_nm_per_μm": 0, "efficiency_of_an_ideal_solar_cell_0.5_μm_thick_by_direct_absorption_percent": 0.0}, "structure": {"cell": {"a": 14.913, "b": 10.548, "c": 10.543, "beta": 134.99}, "sites": [["Lu", "2a", 0, 0, 0], ["Lu", "2a", 0, 0.498, 0], ["Lu", "4c", 0.249, 0.2819, 0.2166], ["Y", "2b", 0, 0.0636, 0.5], ["Y", "2b", 0, 0.5656, 0.5], ["Y", "4c", 0.0009, 0.2808, 0.2478], ["Y", "4c", 0.0005, 0.7827, 0.7504], ["Y", "4c", 0.2174, 0.5319, 0.4671], ["Y", "4c", 0.2187, 0.0319, 0.969], ["Y", "4c", 0.249, 0.7819, 0.2809], ["O", "4c", 0.0959, 0.6501, 0.2038], ["O", "4c", 0.0981, 0.4119, 0.4879], ["O", "4c", 0.0995, 0.1517, 0.995], ["O", "4c", 0.1017, 0.9104, 0.7087], ["O", "4c", 0.128, 0.9249, 0.2778], ["O", "4c", 0.1285, 0.423, 0.9793], ["O", "4c", 0.1301, 0.1409, 0.4787], ["O", "4c", 0.1305, 0.6427, 0.7814], ["O", "4c", 0.1395, 0.8818, 0.0202], ["O", "4c", 0.1409, 0.1842, 0.7626], ["O", "4c", 0.1417, 0.3798, 0.2587], ["O", "4c", 0.1432, 0.6863, 0.5239]], "relaxed_in": "r²SCAN", "starting_structure": "a guess, made by putting other elements into another crystal's structure, and relaxing or resizing it with learned potentials"}, "ground_state": {"method": "r²SCAN", "program": "dft", "energy_above_hull_meV_per_atom": 2, "magnetic_order": "none"}, "notes_on_the_results": {"notes": ["Every transition is moved up by 1.11 eV, which makes the least direct gap 5.62 eV, as in HSE06. The band gap in HSE06 is 5.59 eV, and without phonons nothing is absorbed between the two.", "The transition across r²SCAN's least direct gap, at Γ, is allowed: its Kane energy 2|p|²/m is 1.59 eV, as a mean over polarisations. That is summed over the 2 transitions within about 0.03 eV of the lowest.", "The polarisations' onsets lie close together: their spread, from where one reaches 1 per μm to where all do, is 0.06 eV.", "Up to 13 eV, the mean ε₂, smoothed, has peaks of 4.7 at 9.3 eV and 5.2 at 11.3 eV.", "The onsets share the error of HSE06's gap. In our tests on crystals other than halides to which it gave 4 to 6 eV, HSE06 missed 14 measured band gaps by 0.4 eV on average, nearly always too narrow, and 28 edges of absorption by as much, either way."]}, "run_times": {"this_property": ["HSE06 single point with band energies (40 atoms, 2×2×2 k-mesh, bands at 2 k-points): 92 s on 16 vCPUs (AMD EPYC).", "r²SCAN single point with independent-particle optics, 2 runs (40 atoms, 3×3×3 k-mesh): 38 s (1 k-point for the optics, 157 empty bands) and 22 min (203 empty bands) on 16 vCPUs (AMD EPYC).", "Together these used 6.3 vCPU-hours."]}}